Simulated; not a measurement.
{"formula": "YMn4Si2", "space_group": "Cmmm", "property": "magnetocrystalline anisotropy and orbital moments", "method": {"name": "r²SCAN with spin–orbit coupling, in the projected form, by second variation, summed by tetrahedra", "program": "dft", "known_error": "On 20 ferromagnetic metals in our tests, given their measured structures and orders, it had the measured easy direction for 16 and the anisotropy constant within a factor of two for 10, but another order can reverse its sign. r²SCAN has no unique form for spins that can tilt. On 60 random magnets with small cells, in the DFT code but with smearing, older PAW data and coarser k-meshes, the spin–orbit part in its multicollinear form, which we trust less, differed from the projected form's by a median of 21%, and had the other sign for 6. In the projected form, second variation came within 10% of self-consistent runs for 56 of the 58 of those that had both."}, "notes": ["These values belong to the calculated collinear order, which may well not be the real one, and another order would have others.", "In the calculated order, spins are parallel out to 2.64 Å, and opposed in all of the Mn1–Mn2 pairs at 2.66 Å and in all at 2.79 Å. An element's sites are numbered as they come in the structure. The real crystal's pattern can be another.", "The anisotropy is for 0 K, and includes the dipolar energy. We haven't tested the orbital moments against measurements.", "The remaining notes are on the crystal's structure and ground state.", "r²SCAN can give a metal moments that are too large, or that the real one lacks, and can choose the wrong order.", "r²SCAN's large moments on Mn made several metals' volumes over 5% too large in our tests."], "values": {"anisotropy_constant_MJ_per_m3": 0.24, "anisotropy_energy_meV_per_magnetic_atom": 0.04, "easy_axis": "c", "hard_axis": "a", "direction_is_clear_of_the_k_point_error": true, "orbital_moments_μB": {"spins along c": {"Mn1": 0.008, "Mn2": 0.019}, "spins along b": {"Mn1": 0.01, "Mn2": 0.01}}}, "structure": {"cell": {"a": 3.895, "b": 14.029, "c": 3.99}, "sites": [["Y", "2a", 0, 0, 0], ["Mn", "4i", 0, 0.3134, 0], ["Mn", "4j", 0, 0.1883, 0.5], ["Si", "4j", 0, 0.4143, 0.5]], "relaxed_in": "r²SCAN", "starting_structure": "a calculated one, made by putting other elements into a structure from the Materials Project or the Crystallography Open Database and relaxing it with the learned potential PET-OMat"}, "ground_state": {"method": "r²SCAN", "program": "dft", "energy_above_hull_meV_per_atom": 52, "magnetic_order": "antiferromagnetic"}, "notes_on_the_results": {"notes": ["Spin–orbit coupling is added to the collinear state by second variation. In r²SCAN the spin moments within atomic spheres are Mn1 ±3.45, Mn2 ±2.74 μB.", "The easiest direction is c. Spins along b cost 0.040 meV per magnetic atom more, and along a, the hardest, 0.084. The barrier between the first two is K = 0.235 MJ/m³, to within about 0.005 from the k-points and how they are summed.", "In meV per magnetic atom, the energy along b less that along c is made of +0.133 from spin–orbit coupling in second variation with smearing, +0.001 from removing the smearing and −0.094 from the dipolar fields between the atoms (without a sample's shape). Half the change in each element's spin–orbit energy is Y −0.004, Mn +0.135, Si +0.001. That splits what two elements cause together equally between them, and would add up to the first part if second order were exact.", "Orbital moments are means over a site's atoms, projected on orthogonalised (Löwdin) atomic orbitals, in second variation, and positive where parallel to the atom's spin.", "The dipolar part is summed over the spin density of the run without spin–orbit coupling. It leaves out each atom's field on itself, taking an atom to be all the points that lie nearest to it. With touching spheres as the atoms, it would be −0.093 meV per magnetic atom, in place of −0.094.", "In its projected form, r²SCAN sees the spin density only along the direction that is being tested, so a tilt of the spins away from that direction has no exchange field.", "The finest k-mesh has 1,344 points. The directions' energies are summed on it by tetrahedra, which have no smearing but converge more slowly with the k-mesh. The density, the spin and orbital moments and the elements' shares have a Gaussian smearing of 0.1 eV. The PAW data and the cutoff, of 528 eV, are the defaults of the DFT code.", "The remaining notes are on the crystal's structure and ground state.", "The crystal lies 52 meV per atom above another structure of this formula, one built by analogy with a form of YRe₄Si₂, in space group P4_2/mnm."]}, "run_times": {"this_property": ["r²SCAN single point (14 atoms, 168 k-points, spin-polarised): 95 s on 4 vCPUs (Intel Xeon).", "NumPy and SciPy, dipolar sum over the spin density: 25 s on 4 vCPUs (Intel Xeon).", "r²SCAN single point with force-theorem magnetic anisotropy, continued from the converged state (14 atoms, 168 k-points, 1,344-point k-mesh for the non-self-consistent bands, spin-polarised): 21 min on 4 vCPUs (Intel Xeon).", "Together these used 90 vCPU-minutes."]}}